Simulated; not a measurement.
{"title": "2 Sb (top layer) → Sb₂(g) + a dimer vacancy, at the two atoms of one dimer (bare Sb and bare Sb) on Si(001)-2×1, strained by +3.0% in its plane", "sort": "desorption of a group V dimer", "process": "epitaxy on Si from the vapour, or its doping, pretreatment or contamination", "equation": "2 Sb (top layer) → Sb₂(g) + a dimer vacancy", "surface": "Si(001)-2×1, strained by +3.0% in its plane: rows of dimers, eight to a cell. It is clean. The site is the two atoms of one dimer (Sb and Sb), which are bare.", "series": [{"series": "desorption of a group V dimer, as the strain changes (reaction: 2 Sb (top layer) → Sb₂(g) + a dimer vacancy; crystal: Si; face: (001)-2×1; cover of the other sites: none; at the two atoms of one dimer (bare Sb and bare Sb))", "what_changes": "the strain", "here": "strained by +3.0% in its plane"}, {"series": "desorption of a group V dimer, as the top layers change (reaction: 2 Sb (top layer) → Sb₂(g) + a dimer vacancy; crystal: Si; face: (001)-2×1; cover of the other sites: none; strain: strained by +3.0% in its plane; at the two atoms of one dimer (bare Sb and bare Sb))", "what_changes": "the top layers", "here": "the crystal's own"}, {"series": "desorption of a group V dimer, as the reaction changes (crystal: Si; face: (001)-2×1; cover of the other sites: none; site: the two atoms of one dimer; strain: strained by +3.0% in its plane)", "what_changes": "the reaction", "here": "2 Sb (top layer) → Sb₂(g) + a dimer vacancy, at the two atoms of one dimer (bare Sb and bare Sb)"}], "method": {"slab": "The slab has 7 atomic layers, and was built, before its strain, at the bulk's r²SCAN+rVV10 lattice constants. Its lowest two layers are held, as is the underside's ending of H. The top's reconstruction and cover were chosen, and weren't tested against others. For this record DFT relaxed all but the 64 held atoms of the slab's 144 (Si₁₁₀Sb₂H₃₂), in a periodic cell of 15.84 by 15.84 Å at 90° (2.51 nm²) that is 22.5 Å high.", "dft": "Plane-wave PAW DFT in our DFT code, with a cutoff of 510 eV (around which the plane waves fade out), the single k-point (0.25, 0.25), Gaussian smearing of 0.02 eV and a dipole correction. Each gas is one molecule in a box, at the same cutoff. Structures were converged on r²SCAN+rVV10's own forces, to 0.03 eV/Å unless a doubt says otherwise, by our optimiser, in which a learned potential only chooses the next point. Each energy is then a single point with a search for lower electronic states, magnetic ones included. The values in HSE06-D3(BJ), rev-vdW-DF2 and RPBE are such single points on r²SCAN+rVV10's structures, and not those methods' own minima or saddles. RPBE has no dispersion term, so can put a state that dispersion binds, as it does a large adsorbed molecule, far too high. The values on a finer k-mesh are single points on the same structures. VASP 6.6.1 repeated r²SCAN+rVV10's single points, with its own PAW datasets and a cutoff of 600 eV.", "search": "Paths were searched with the potential PET-MAD (PET-MAD-S 1.6, learned from r²SCAN without spin), with D3(BJ) added. From 1 choice of reacting atoms it relaxed 80 poses with the bonds half made, tried to climb from 1 of them to saddles, and drove the bonds from 10 other starts, and found 9 paths, repeats included. One of the lowest paths was then tried in DFT. A lower path, or another reaction altogether, may exist.", "zero_point_terms": "They are harmonic, from the vibrations of 16 atoms at and around the reacting bonds, with all the others held. Each is for r²SCAN+rVV10's own states, and needn't suit a method whose value is between others."}, "known_errors": ["This sort of step hasn't been checked against measurements. Where 17 of our saddles' energies from the gas were set against experiments, mostly for small molecules on silicon and metals, r²SCAN+rVV10 was off by 0.38 eV on average (70% of their mean size), and too low in 16. On the same structures the error was 0.30 eV (55%) in rev-vdW-DF2, 0.28 eV (51%) in RPBE.", "In 94 random steps of this kind, a second search with two to four times the tries found a path more than 0.1 eV lower, or one with no barrier, in 6, where barriers averaged 1.0 eV. Six slower ones hadn't ended, and neither search can find a mechanism that wasn't among its routes.", "On our structures, mostly of non-metals, VASP's single points repeated 133 of r²SCAN+rVV10's barriers to 0.008 eV on average (1% of their mean size), and 159 reaction energies to 0.012 eV (1%). A finer k-mesh moved such values by under 0.01 eV on average (under 1%), and by 0.17 eV at most.", "Energies are electronic ones, extrapolated to no smearing, with no zero-point, thermal or entropy terms and no spin–orbit coupling. They hold for this slab and coverage, and the slab's size wasn't varied for this case."], "reacting_bonds": {"site_and_mechanism": "the two atoms leave together", "bonds_to_break": ["Sb11–Si23", "Sb11–Si27", "Sb12–Si28", "Sb12–Si24"]}, "outcome": "No saddle was found. The atoms were dragged into the product's bonding, and fell out of it when they were let go. So as far as it was followed, the step needs only the rise to the products apart. The rest of the way to the gas wasn't calculated.", "values": [{"quantity": "rise with no saddle", "definition": "The energy of the products apart less that of the surface before the step. r²SCAN+rVV10 found no saddle on the way. The other methods didn't test for one.", "eV": {"r²SCAN+rVV10": 5.93, "HSE06-D3(BJ)": 6.39, "rev-vdW-DF2": 5.39, "RPBE": 4.59, "r²SCAN+rVV10 on a finer k-mesh": 5.93, "r²SCAN+rVV10 in VASP": 5.94}, "agreement": "The slab's 3 methods with dispersion span 1.00 eV, or 17% of r²SCAN+rVV10's value.", "zero_point_term_to_add_eV": {"r²SCAN+rVV10": -0.06}}, {"quantity": "reaction energy", "definition": "The energy of the products apart less that of the surface before the step. It's negative where the step releases energy. The surface after is the lowest of 3 relaxed forms.", "eV": {"r²SCAN+rVV10": 5.93, "HSE06-D3(BJ)": 6.39, "rev-vdW-DF2": 5.39, "RPBE": 4.59, "r²SCAN+rVV10 on a finer k-mesh": 5.93, "r²SCAN+rVV10 in VASP": 5.94}, "agreement": "The slab's 3 methods with dispersion agree on the sign, and span 1.00 eV, or 17% of r²SCAN+rVV10's value. RPBE, without dispersion, has the same sign as r²SCAN+rVV10.", "zero_point_term_to_add_eV": {"r²SCAN+rVV10": -0.06}}], "notes": ["HSE06-D3(BJ)'s values are less sure, since the program warned of the surface before the step and the surface after the step (dispersion reference change).", "r²SCAN+rVV10 on a finer k-mesh's values are less sure, since the program warned of the surface before the step (unconfirmed nonmagnetic state)."], "states": {"about": "All of these are r²SCAN+rVV10's, unless a key names another method. An atom's number is its place in the cell, and a bonded neighbour is any atom within about 1.3 times the sum of the covalent radii, which at a saddle can be a mere contact. Energies count from the surface before the step, with any arriving gas far away. Bader's charges are left out where their basins were doubtful, and on a slab with covalent bonds between like atoms, where their signs can mislead. Löwdin's are on another scale, and are too positive by the electrons that their orbitals miss, as their mean shows. A slab's gap and edges are those of the whole thin slab at its k-points, surface states and underside included, so they aren't the material's own. Those points omit Γ, so they can overstate even the slab's gap, and serve only to compare states. Where a molecule has no bound empty level, its LUMO is a state of its box. The dipole is the whole cell's, and is positive where its positive end is on top.", "in_order": [{"state": "the surface before the step", "is": "a minimum", "energy_eV": 0.0, "lengths_Å": {"Sb11–Si23": 2.64, "Sb11–Si27": 2.64, "Sb12–Si28": 2.63, "Sb12–Si24": 2.63}, "bonded_neighbours_Å": {"Sb11": "Si27 2.64, Si23 2.64, Sb12 2.92", "Sb12": "Si24 2.63, Si28 2.63, Sb11 2.92", "Si23": "Si7 2.35, Si39 2.38, Si38 2.42, Sb11 2.64", "Si24": "Si39 2.35, Si8 2.38, Si40 2.42, Sb12 2.63", "Si27": "Si15 2.35, Si43 2.38, Si42 2.42, Sb11 2.64", "Si28": "Si43 2.35, Si16 2.38, Si44 2.42, Sb12 2.63"}, "loewdin_charges_e": {"Sb11": 0.12, "Sb12": 0.1, "Si23": -0.01, "Si24": 0.05, "Si27": -0.01, "Si28": 0.05, "mean of all atoms": 0.04}, "gap_eV": {"r²SCAN+rVV10": 0.33, "HSE06-D3(BJ)": 0.68}, "band_edges_from_the_vacuum_eV": {"r²SCAN+rVV10": {"highest_filled": -5.18, "lowest_empty": -4.85}, "HSE06-D3(BJ)": {"highest_filled": -5.34, "lowest_empty": -4.66}}, "dipole_e_Å": -0.3}, {"state": "the path's start", "is": "a minimum", "energy_eV": 0.0, "lengths_Å": {"Sb11–Si23": 2.64, "Sb11–Si27": 2.64, "Sb12–Si28": 2.63, "Sb12–Si24": 2.63}}, {"state": "the path's end", "is": "no minimum, but the point to which the atoms were dragged", "energy_eV": 5.32, "lengths_Å": {"Sb11–Si23": 3.95, "Sb11–Si27": 3.97, "Sb12–Si28": 4.59, "Sb12–Si24": 4.6}}, {"state": "the surface after the step", "is": "a minimum", "bonded_neighbours_Å": {"Si23": "Si7 2.28, Si39 2.39, Si38 2.42", "Si24": "Si8 2.27, Si39 2.32, Si40 2.38", "Si27": "Si15 2.28, Si43 2.39, Si42 2.41", "Si28": "Si16 2.27, Si43 2.32, Si44 2.38"}, "loewdin_charges_e": {"Si23": -0.1, "Si24": 0.13, "Si27": -0.1, "Si28": 0.13, "mean of all atoms": 0.04}, "gap_eV": {"r²SCAN+rVV10": 0.18, "HSE06-D3(BJ)": 0.51}, "band_edges_from_the_vacuum_eV": {"r²SCAN+rVV10": {"highest_filled": -5.02, "lowest_empty": -4.84}, "HSE06-D3(BJ)": {"highest_filled": -5.16, "lowest_empty": -4.64}}, "dipole_e_Å": -0.28}, {"state": "the leaving gas", "is": "a molecule of Sb₂", "bonded_neighbours_Å": {"Sb11": "Sb12 2.48", "Sb12": "Sb11 2.48"}, "loewdin_charges_e": {"Sb11": 0.05, "Sb12": 0.05, "mean of all atoms": 0.05}, "homo_lumo_gap_eV": {"r²SCAN+rVV10": 2.58, "HSE06-D3(BJ)": 3.0}}]}, "structures": {"about": "Positions in Å of the reacting groups and the atoms that hold them, with the vacuum along +z. The slab is periodic in its plane, so two bonded atoms may be printed a cell apart. The minima and saddles are r²SCAN+rVV10's.", "the path's start": "Si7 8.94 3.90 14.31; Si8 11.17 3.95 14.90; Sb11 8.50 7.92 15.27; Sb12 11.42 7.92 15.22; Si15 8.94 11.93 14.31; Si16 11.16 11.89 14.89; Si23 8.04 5.95 13.58; Si24 11.75 5.87 13.60; Si27 8.04 9.89 13.58; Si28 11.75 9.97 13.60; Si38 5.93 5.93 12.41; Si39 9.92 5.97 12.12; Si40 13.86 5.93 12.42; Si42 5.93 9.91 12.41; Si43 9.92 9.87 12.12; Si44 13.86 9.90 12.42", "the surface after the step": "Si7 8.81 3.98 14.22; Si8 11.09 3.92 14.85; Si15 8.80 11.85 14.22; Si16 11.09 11.91 14.85; Si23 7.96 6.04 13.72; Si24 11.77 5.45 13.32; Si27 7.96 9.79 13.72; Si28 11.77 10.39 13.32; Si38 5.94 5.90 12.40; Si39 9.81 6.03 12.21; Si40 13.91 5.92 12.37; Si42 5.94 9.93 12.40; Si43 9.81 9.81 12.21; Si44 13.91 9.91 12.37"}, "run_times": ["relaxations with the learned potential PET-MAD and D3(BJ) (144 atoms): 56 s on 8 vCPUs (AMD EPYC).", "r²SCAN+rVV10 relaxation in our DFT code, with the learned potential PET-MAD choosing the steps, 8 runs (142 to 144 atoms): 54 to 543 s each on 16 vCPUs (AMD EPYC).", "r²SCAN+rVV10 single point in our DFT code, with a search for lower electronic states, 11 runs (142 to 144 atoms): 215 to 1,148 s each on 16 vCPUs (AMD EPYC, Intel Xeon).", "search for the step's paths with the learned potential PET-MAD and D3(BJ) (144 atoms): 580 s on 16 vCPUs (AMD EPYC).", "r²SCAN+rVV10 search for saddles and their ends in our DFT code, with the learned potential PET-MAD choosing the steps (144 atoms): 3,181 s on 16 vCPUs (AMD EPYC).", "r²SCAN+rVV10 relaxation of a molecule in our DFT code, with the learned potential PET-MAD choosing the steps (2 atoms): 39 s on 8 vCPUs (Intel Xeon).", "r²SCAN+rVV10 single point of a molecule in our DFT code, with a search for lower electronic states, 2 runs (2 atoms): 60 to 92 s each on 8 vCPUs (Intel Xeon).", "rev-vdW-DF2 single point of a molecule in our DFT code, with a search for lower electronic states (2 atoms): 49 s on 8 vCPUs (Intel Xeon).", "RPBE single point of a molecule in our DFT code, with a search for lower electronic states (2 atoms): 32 s on 8 vCPUs (Intel Xeon).", "HSE06-D3(BJ) single point of a molecule in our DFT code, with a search for lower electronic states (2 atoms): 57 s on 8 vCPUs (Intel Xeon).", "rev-vdW-DF2 single point in our DFT code, with a search for lower electronic states, 2 runs (142 to 144 atoms): 101 to 128 s each on 16 vCPUs (AMD EPYC).", "RPBE single point in our DFT code, with a search for lower electronic states, 2 runs (142 to 144 atoms): 85 to 103 s each on 16 vCPUs (AMD EPYC).", "HSE06-D3(BJ) single point in our DFT code, with a search for lower electronic states, 2 runs (142 to 144 atoms): 23 to 29 s each on one H200.", "r²SCAN+rVV10 single point in our DFT code, with a search for lower electronic states, 2 runs (142 to 144 atoms): 596 to 1,761 s each on 32 vCPUs (AMD EPYC, Intel Xeon).", "r²SCAN+rVV10 force constants by finite differences in our DFT code, 2 runs (142 to 144 atoms): 1,474 to 1,479 s each on 16 vCPUs (AMD EPYC).", "r²SCAN+rVV10 force constants by finite differences in our DFT code (2 atoms): 38 s on 8 vCPUs (Intel Xeon)."]}